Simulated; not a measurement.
{"formula": "Ba2CaBi2", "space_group": "Ibam", "property": "electric field gradients and quadrupole couplings", "method": {"name": "r²SCAN+rVV10", "program": "dft", "known_error": "In our tests on 74 crystals, 83 quadrupole couplings of various elements lay typically 10% from the measured ones, and within 25% four times in five, though small ones can be far off."}, "notes": ["The gradients are for atoms at rest. Vzz is the tensor's principal value of largest size. A coupling is the size of eQVzz/h, for the isotope's tabulated quadrupole moment Q (Stone, IAEA, INDC(NDS)-0833, 2021, and for Bi arXiv:2503.19488). The gradients are calculated with harder PAW data than usual, which can change the gradients at elements other than Bi by about a tenth.", "Spin–orbit coupling is left out, which can move the gradients at and beside Bi. In our tests it moved some heavy elements' by next to nothing, and Bi's in Bi₂Se₃ by over half.", "The remaining notes are on the crystal's structure and ground state.", "The ground state's two gaps alone don't show whether spin–orbit coupling has inverted the bands.", "Without spin–orbit coupling, the gap in r²SCAN+rVV10 of a compound of Pb, Bi or Po can be far wider than the real one, as it is in PbTe and Bi₂Te₃.", "With spin–orbit coupling a gap in r²SCAN+rVV10 is usually too narrow, unless the bands are inverted, so it needn't be nearer the real one than the gap without."], "caution": "Some of these results are doubtful; see the notes after them.", "structure": {"cell": {"a": 8.389, "b": 14.121, "c": 7.315}, "sites": [["Ba", "8j", 0.1563, 0.3559, 0], ["Ca", "4a", 0, 0, 0.25], ["Bi", "8j", 0.2393, 0.1128, 0]], "relaxed_in": "r²SCAN+rVV10", "starting_structure": "a calculated one from the Alexandria database"}, "values": {"sites": {"Ba": {"Vzz_1e21_V_per_m2": -7.17, "asymmetry": 0.79, "isotope": "137Ba", "quadrupole_coupling_size_MHz": 40.9, "highest_NQR_line_MHz": 22.5}, "Ca": {"Vzz_1e21_V_per_m2": 1.46, "asymmetry": 0.14, "isotope": "43Ca", "quadrupole_coupling_size_MHz": 1.44, "highest_NQR_line_MHz": 0.308}, "Bi": {"Vzz_1e21_V_per_m2": 8.36, "asymmetry": 0.81, "Vzz_axis": "at 67° to its shortest bond (to Ca)", "isotope": "209Bi", "quadrupole_coupling_size_MHz": 85.3, "highest_NQR_line_MHz": 13.4}}}, "ground_state": {"method": "r²SCAN+rVV10", "program": "dft", "energy_above_hull_meV_per_atom": 28, "magnetic_order": "none"}, "notes_on_the_results": {"notes": ["By Löwdin's projections, Bi's p orbital along the axis of Vzz holds 1.37 electrons, and the two across it 1.37 each on average. These counts move charge from anions to cations, so they compare only between sites with like neighbours, and to about 0.03 electron. In our tests an imbalance of under 0.2 electron followed the gradient poorly.", "Where the asymmetry is near 1, Vzz's sign and axis say little.", "The remaining notes are on the crystal's structure and ground state.", "Another structure of this formula, one from Alexandria in space group Cmc2_1, lies 26 meV per atom below the crystal."]}, "run_times": {"this_property": ["r²SCAN+rVV10 single point with electric field gradients (10 atoms, 5×5×5 k-mesh, 800 eV cutoff): 1.8 min on 4 vCPUs (AMD EPYC).", "r²SCAN+rVV10 single point (10 atoms, 5×5×5 k-mesh): 36 s on 4 vCPUs (AMD EPYC).", "Together these used 9.6 vCPU-minutes."]}}